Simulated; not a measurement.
{"formula": "Ba3CaU2O9", "space_group": "P-3m1", "property": "altermagnetism and spin splitting", "method": {"name": "r²SCAN+U (U = 1 eV on uranium)", "program": "dft", "known_error": "Its classing of a given order agreed with a second analysis for all 137 antiferromagnets in our tests, so it is as sure as the calculated order and structure."}, "notes": ["The values leave out spin–orbit coupling.", "The remaining notes are on the crystal's structure and ground state.", "The moments on uranium are the spins alone, without the orbital moment, which opposes the spin and is usually as large or larger. The real moments on uranium, and their order, may be quite different, or they may vanish.", "In our tests on UO₂, CeO₂ and CeF₃, the gap in r²SCAN+U was about 1 to 3 eV too narrow (against the measured gaps in Chen and Kaltsoyannis, J. Phys. Chem. C 126, 11426, 2022; Lukens et al., Chemical Science, 2023; and Itoh et al., Journal of Luminescence, 2009).", "With spin–orbit coupling a gap in r²SCAN+U is usually too narrow, so it needn't be nearer the real one than the gap without.", "r²SCAN+U can choose the wrong magnetic order, or give one to a crystal that really has none."], "structure": {"cell": {"a": 6.191, "c": 7.605}, "sites": [["Ba", "1a", 0, 0, 0], ["Ba", "2d", "1/3", "2/3", 0.3518], ["Ca", "1b", 0, 0, 0.5], ["U", "2d", "1/3", "2/3", 0.8315], ["O", "3e", 0.5, 0, 0], ["O", "6i", 0.1738, 0.8262, 0.6739]], "relaxed_in": "r²SCAN+U (U = 1 eV on uranium)", "starting_structure": "a calculated one from the Alexandria database"}, "values": {"is_altermagnet": false, "largest_spin_moment_within_a_sphere_μB": 0.88}, "ground_state": {"method": "r²SCAN+U", "program": "dft", "energy_above_hull_meV_per_atom": 0, "magnetic_order": "antiferromagnetic"}, "notes_on_the_results": {"notes": ["In the calculated order, spins are opposed in all of the U–U pairs at 4.40 Å and in 1/3 at 6.19 Å. The real crystal's pattern can be another.", "It isn't an altermagnet, since an inversion takes one spin's atoms to the other's, which makes the two spins' bands the same at every k-point. None of the orders that were searched is one."]}}